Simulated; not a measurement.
{"formula": "Cu2CdSiTeSe3", "space_group": "Cm", "property": "electronic permittivity and Born charges", "method": {"name": "HSE06 perturbation theory, with the ions held, on the structure from r²SCAN", "program": "dft", "known_error": "In our tests of HSE06 on 19 crystals without moments, the electronic permittivity was typically 2% from the measured one, and at worst 35% too low."}, "notes": ["Those differ slightly, which adds to the error of any difference between the runs, and can by itself fail a check.", "The indices and the reflectance, at normal incidence, hold well below the gap and above the vibrations, and the polarisability is by Clausius and Mossotti's relation. A single permittivity is a mean over directions, and the single index and the reflectance follow from the mean electronic permittivity. The principal indices are listed lowest first, and the birefringence is their spread.", "Tensors have x along a and y in the plane of a and b, and a Born tensor is that of the atom at its site's listed position, with a row for each direction of the field. An element's sites are numbered in the structure's order.", "The structure's stability wasn't tested in HSE06.", "The values leave out spin–orbit coupling.", "The remaining notes are on the crystal's structure and ground state.", "r²SCAN puts Cu's and Ag's filled d levels too high, so such a compound's gap is typically 0.6 to 1.1 eV too narrow, and can close."], "caution": "Some of these results are doubtful; see the notes after them.", "values": {"electronic_permittivity": 7.68, "refractive_index": 2.77, "principal_refractive_indices": [2.741, 2.776, 2.798], "birefringence": 0.057, "reflectance_below_the_gap": 0.221, "electronic_polarisability_Å3_per_formula_unit": 31.3, "electronic_permittivity_tensor": [[7.76, 0, 0.06], [0, 7.51, 0], [0.06, 0, 7.77]], "born_charges_e": [{"site": "Cu", "mean": 0.9, "tensor": [[0.95, 0.1, -0.01], [-0.09, 0.85, 0.07], [0.02, 0.03, 0.89]]}, {"site": "Cd", "mean": 2.4, "tensor": [[2.63, 0, -0.03], [0, 2.72, 0], [-0.07, 0, 1.86]]}, {"site": "Si", "mean": 2.55, "tensor": [[2.44, 0, -0.04], [0, 2.54, 0], [0.08, 0, 2.68]]}, {"site": "Te", "mean": -1.3, "tensor": [[-1.89, 0, 0.06], [0, -0.75, 0], [-0.02, 0, -1.24]]}, {"site": "Se1", "mean": -1.83, "tensor": [[-2.49, 0, 0.21], [0, -1.19, 0], [0.21, 0, -1.8]]}, {"site": "Se2", "mean": -1.82, "tensor": [[-1.29, -0.09, -0.08], [-0.02, -2.51, -0.22], [-0.12, -0.19, -1.64]]}]}, "structure": {"cell": {"a": 8.287, "b": 8.237, "c": 6.878, "beta": 126.03}, "sites": [["Cu", "4b", 0, 0.2373, 0], ["Cd", "2a", 0.4943, 0, 0.4776], ["Si", "2a", 0.9767, 0, 0.4798], ["Te", "2a", 0.3524, 0, 0.7599], ["Se", "2a", 0.8913, 0, 0.7448], ["Se", "4b", 0.3576, 0.2779, 0.2237]], "relaxed_in": "r²SCAN", "starting_structure": "a calculated one from the Open Quantum Materials Database"}, "ground_state": {"method": "r²SCAN", "program": "dft", "energy_above_hull_meV_per_atom": 21, "magnetic_order": "none"}, "notes_on_the_results": {"notes": ["The field's first k-mesh was too coarse, so HSE06's response is from a finer one. The DFT code puts the error of ε∞ from its k-points at 0.11, or 1.4% of its mean, which is within the 5% that we allow.", "Where the gap without exact exchange is narrow or closed, as it is here, HSE06's electronic permittivity can be far off."]}, "run_times": {"this_property": ["HSE06 single point (8 atoms, 48 k-points): 26 s on 16 vCPUs (AMD EPYC).", "HSE06 DFPT permittivity and Born charges with their ground state (8 atoms, 48 k-points): 18 min on 16 vCPUs (AMD EPYC).", "HSE06 DFPT permittivity and Born charges with their ground state (8 atoms, 180 k-points, 10×10×10 k-mesh for the field's response in a reduced basis, 2×2×2 k-mesh for the exact exchange in that response): 31 min on 32 vCPUs (AMD EPYC).", "r²SCAN DFPT permittivity and Born charges with their ground state (8 atoms, 48 k-points): 1.9 min on 16 vCPUs (AMD EPYC).", "r²SCAN DFPT permittivity and Born charges with their ground state (8 atoms, 200 k-points, further k-points of its own for the field's response): 1.9 min on 16 vCPUs (AMD EPYC).", "Together these used 23 vCPU-hours."]}}